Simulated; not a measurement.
{"series": "Si2H6* → 2 SiH3* on Mo₃Si(110)", "what_changes": "the layer that covers the face", "about": "These values are gathered from the members' own records, and the series may have further members that aren't given here. A pair of members is compared in the methods that have both. The methods disagree on it if two put it in opposite orders, each by more than any stated margin, and it's otherwise too close to tell if one is within that margin. Signs are counted likewise. A percentage is null where the mean size is within the margin. Agreement between methods doesn't show that they're right.", "quantities": [{"quantity": "the top above the free molecule, in eV", "methods_and_checks": ["Plane-wave PAW DFT. rev-vdW-DF2 made the structures and vibrations, from starts that learned potentials proposed, and r²SCAN+rVV10, optB88-vdW and RPBE are single points on those structures. optB88-vdW is close kin to rev-vdW-DF2, so their agreement shows little. RPBE has no dispersion, so it binds large fragments too weakly, to the slab and to each other. A star marks what is adsorbed. Energies are electronic, with no zero-point energy unless they say so. PET-MAD ran with D3 dispersion. A covered cell keeps its whole layer, and no barrier to getting through that is counted. Against 15 barriers of small molecules on Ru, Rh, Ir and NiAl, derived from measurements (three are those of functionals that match molecular beams, one of them RPBE), the mean absolute error was 0.41 eV (46% of the mean size) in rev-vdW-DF2, 0.50 (55%) in r²SCAN+rVV10, 0.35 (39%) in optB88-vdW and 0.16 (18%) in RPBE. On average rev-vdW-DF2 put the 7 from the gas 0.56 eV (77%) too low, the 5 splittings on the surface 0.29 eV (31%) too low and the 3 recombinations 0.28 eV (22%) too high. In rev-vdW-DF2, 29 differences between them of over 0.2 eV (0.87 on average) were 58% off, and 86% had the right sign. So rev-vdW-DF2 missed our pass mark (0.2 eV and 25%, with differences under 50% off and 85% right in sign). RPBE met it. Trends between faces are barely tested. No measured case had a halogen, a precursor or a large ligand, or was on Mo or a silicide. That check is of clean faces. Among spectators only two values were checked, water's binding among O on Ru and CO's barrier to burning among O on Rh (with 0.44 of a layer, against the measured 0.5), and the mean absolute error was 0.18 eV (20% of the mean size) in rev-vdW-DF2, 0.33 (37%) in r²SCAN+rVV10, 0.18 (21%) in optB88-vdW and 0.27 (30%) in RPBE. These are too few for a pass."], "members": [{"member": "none", "note": "The Si–Si distance is already 2.95 Å in the minimum before this saddle, which is past what counts as a bond. ", "rev-vdW-DF2": -1.62, "r²SCAN+rVV10": -1.74, "optB88-vdW": -1.43, "RPBE": -0.71}, {"member": "CO*, 4 in the cell, or 3.0 a nm²", "note": "Its own record lists doubts.", "rev-vdW-DF2": -1.6, "r²SCAN+rVV10": -1.72, "optB88-vdW": -1.42, "RPBE": -0.63}, {"member": "N(CH3)2*, 5 in the cell, or 3.7 a nm²", "note": "Its own record lists doubts. ", "rev-vdW-DF2": -1.19, "r²SCAN+rVV10": -1.43, "optB88-vdW": -1.17, "RPBE": -0.05}, {"member": "PF3*, 5 in the cell, or 3.7 a nm²", "note": "The saddle's mode hardly changes the reacting Si–Si distance, so it's mainly another motion, such as a turn, a slide or an approach to the slab. Its own record lists doubts. ", "rev-vdW-DF2": -0.79, "r²SCAN+rVV10": -0.9, "optB88-vdW": -0.7, "RPBE": 0.57}, {"member": "I*, 8 in the cell, or 5.9 a nm²", "note": "Its own record lists doubts. ", "rev-vdW-DF2": 1.46, "r²SCAN+rVV10": 1.68, "optB88-vdW": 1.61, "RPBE": 2.96}, {"member": "Br*, 10 in the cell, or 7.4 a nm²", "note": "The saddle's mode hardly changes the reacting Si–Si distance, so it's mainly another motion, such as a turn, a slide or an approach to the slab. Its own record lists doubts. ", "rev-vdW-DF2": 2.85, "r²SCAN+rVV10": 3.05, "optB88-vdW": 3.16, "RPBE": 4.76}, {"member": "Si*, 12 in the cell, or 8.9 a nm²", "note": "Its own record lists doubts.", "rev-vdW-DF2": 0.3, "r²SCAN+rVV10": 0.25, "optB88-vdW": 0.34, "RPBE": 1.08}], "agreement": {"margin": 0.05, "all methods but RPBE": {"on_each_member's_sign": {"agree": 7, "disagree": 0}, "on_each_pair's_order": {"agree": 20, "disagree": 0, "too_close_to_tell": 1}}, "all methods": {"on_each_member's_sign": {"agree": 5, "disagree": 1, "too_close_to_tell": 1}, "on_each_pair's_order": {"agree": 20, "disagree": 0, "too_close_to_tell": 1}}, "r²SCAN+rVV10 against rev-vdW-DF2": {"on_each_member's_sign": {"agree": 7, "disagree": 0}, "on_each_pair's_order": {"agree": 20, "disagree": 0, "too_close_to_tell": 1}, "mean_difference": -0.0314, "mean_absolute_difference_as_percent_of_the_mean_size": 10.8, "mean_absolute_difference_in_changes_between_members_as_percent_of_their_mean_size": 9.9}, "optB88-vdW against rev-vdW-DF2": {"on_each_member's_sign": {"agree": 7, "disagree": 0}, "on_each_pair's_order": {"agree": 20, "disagree": 0, "too_close_to_tell": 1}, "mean_difference": 0.14, "mean_absolute_difference_as_percent_of_the_mean_size": 10.0, "mean_absolute_difference_in_changes_between_members_as_percent_of_their_mean_size": 6.0}, "RPBE against rev-vdW-DF2": {"on_each_member's_sign": {"agree": 5, "disagree": 1, "too_close_to_tell": 1}, "on_each_pair's_order": {"agree": 20, "disagree": 0, "too_close_to_tell": 1}, "mean_difference": 1.22, "mean_absolute_difference_as_percent_of_the_mean_size": 87.4, "mean_absolute_difference_in_changes_between_members_as_percent_of_their_mean_size": 23.6}}}]}